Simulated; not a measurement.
{"formula": "TiRuPt", "space_group": "Cm", "property": "Mössbauer parameters", "of": {"nucleus": "99Ru"}, "method": {"name": "r²SCAN", "program": "dft", "known_error": "In our tests its isomer shifts missed 11 measured ones by 0.06 mm/s on average, of a range of 1.9."}, "notes": ["The parameters are for atoms at rest. Velocities are for the γ ray of 89.4 keV. The coupling is eQVzz, for the excited level's tabulated quadrupole moment Q of +231 mb (Stone, IAEA, INDC(NDS)-0833, 2021). A site's number counts its element's sites in the structure's order.", "The isomer shift is against Ru metal, from the density at the nucleus by a straight line that is fitted to the measured shifts of 11 sites. Four of those are complex ions, which we calculated in salts of our own choice. We haven't compared this nucleus's calculated couplings with measured ones.", "Spin–orbit coupling is left out, which can move the gradients at and beside Pt. In our tests it moved some heavy elements' by next to nothing, and Bi's in Bi₂Se₃ by over half."], "values": {"sites": {"Ru1": {"isomer_shift_mm_per_s": -0.11, "quadrupole_coupling_mm_per_s": 0.27, "Vzz_1e21_V_per_m2": 3.49, "asymmetry": 0.73, "Vzz_axis": "at 69° to its shortest bond (to Ru)"}, "Ru2": {"isomer_shift_mm_per_s": -0.09, "quadrupole_coupling_mm_per_s": -0.47, "Vzz_1e21_V_per_m2": -6.01, "asymmetry": 0.57, "Vzz_axis": "at 76° to its shortest bond (to Ti)"}}, "mean_isomer_shift_mm_per_s": -0.1}, "structure": {"cell": {"a": 8.67, "b": 3.9, "c": 5.427, "beta": 106.55}, "sites": [["Ti", "2a", 0, 0, 0], ["Ti", "2a", 0.2977, 0, 0.6123], ["Ru", "2a", 0.3244, 0, 0.1322], ["Ru", "2a", 0.6457, 0, 0.2971], ["Pt", "2a", 0.6534, 0, 0.8039], ["Pt", "2a", 0.9742, 0, 0.4811]], "relaxed_in": "r²SCAN", "starting_structure": "a calculated one from the Alexandria database"}, "ground_state": {"method": "r²SCAN", "program": "dft", "energy_above_hull_meV_per_atom": 66, "magnetic_order": "none"}, "notes_on_the_results": {"notes": ["By Löwdin's projections, Ru1's d orbitals hold 7.38 electrons, and dxy + dx²−y² − (dxz + dyz)/2 − dz² is −0.05, with z along the axis of Vzz; Ru2's d orbitals hold 7.35 electrons, and dxy + dx²−y² − (dxz + dyz)/2 − dz² is −0.04, with z along the axis of Vzz. These counts move charge from anions to cations, so they compare only between sites with like neighbours, and to about 0.03 electron. A positive imbalance makes Vzz more positive, but uneven p orbitals, which aren't counted, often outweigh it."]}, "run_times": {"this_property": ["r²SCAN single point with electric field gradients, 2 runs (6 atoms): 32 s (2,160 k-points) and 46 s (4,500 k-points) on 16 vCPUs (AMD EPYC).", "r²SCAN single point (6 atoms, 972 k-points): 38 s on 4 vCPUs (AMD EPYC).", "Together these used 23 vCPU-minutes."]}}